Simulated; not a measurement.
{"formula": "Ho2Fe3Si5", "space_group": "P4/mnc", "property": "electric field gradients and quadrupole couplings", "method": {"name": "r²SCAN", "program": "our DFT code", "known_error": "In our tests on 74 crystals, none a known magnet or with a U, 83 quadrupole couplings lay typically 10% from the measured ones, but small ones can be far off, and in four salts with nearly degenerate d orbitals Fe's Mössbauer splittings were mostly 1.6 to 3 times too large."}, "notes": ["The gradients are for atoms at rest. Vzz is the tensor's principal value of largest size. A site's number counts its element's sites in the structure's order.", "The gradients are those of the magnetic state, whose order, uneven filling of the orbitals or slight distortion can give a site a gradient or an asymmetry that the structure's symmetry forbids. Where it makes a site's atoms differ, the largest is given.", "In our tests on five metals of lanthanides with 4f in the core, each relaxed in both codes, our DFT code's and VASP's gradients at atoms other than the lanthanide and Pt differed by up to a quarter, and small ones and their asymmetries by more.", "The remaining notes are on the crystal's structure and ground state.", "Ho is calculated as trivalent, with its 4f electrons held in the core, so their moment and levels are left out. Its PAW file is pslibrary's, regenerated with an added f projector that was set by agreement with VASP.", "r²SCAN can give a metal moments that are too large, or that the real one lacks, and can choose the wrong order."], "caution": "Some of these results are doubtful; see the notes after them.", "values": {"sites": {"Ho": {"Vzz_1e21_V_per_m2": null}, "Fe1": {"Vzz_1e21_V_per_m2": 2.59, "asymmetry": 0.16, "Vzz_axis": "at right angles to c"}, "Fe2": {"Vzz_1e21_V_per_m2": 1.79, "asymmetry": 0.69, "Vzz_axis": "at right angles to c"}, "Si1": {"Vzz_1e21_V_per_m2": 3.7, "asymmetry": 0.0}, "Si2": {"Vzz_1e21_V_per_m2": 3.93, "asymmetry": 0.68}, "Si3": {"Vzz_1e21_V_per_m2": -4.22, "asymmetry": 0.43}}}, "structure": {"cell": {"a": 10.29, "c": 5.451}, "sites": [["Ho", "8h", 0.0689, 0.2372, 0], ["Fe", "4d", 0, 0.5, 0.25], ["Fe", "8h", 0.3544, 0.6237, 0], ["Si", "4e", 0, 0, 0.2703], ["Si", "8g", 0.1774, 0.6774, 0.25], ["Si", "8h", 0.1788, 0.4793, 0]], "relaxed_in": "r²SCAN", "starting_structure": "a calculated one from the Materials Project"}, "ground_state": {"method": "r²SCAN", "program": "our DFT code", "energy_above_hull_meV_per_atom": 0, "magnetic_order_without_4f_moments": "antiferromagnetic", "kind_of_order_is_decided_in_this_method": false}, "notes_on_the_results": {"notes": ["In 10²¹ V/m², Vzz comes out as +9.49 (asymmetry 0.46) at Ho. That isn't given as a value, since the 4f electrons are frozen as a round shell, which leaves out their own gradient.", "By Löwdin's projections, Fe1's d orbitals hold 7.10 electrons, and dxy + dx²−y² − (dxz + dyz)/2 − dz² is +0.05, with z along the axis of Vzz; Fe2's d orbitals hold 7.09 electrons, and dxy + dx²−y² − (dxz + dyz)/2 − dz² is +0.08, with z along the axis of Vzz. These counts move charge from anions to cations, so they compare only between sites with like neighbours, and to about 0.03 electron. A positive imbalance makes Vzz more positive, but uneven p orbitals, which aren't counted, often outweigh it.", "At Si1, Si2 and Si3, a coarser mesh of k-points may change the gradient by up to a quarter, or by 0.04 × 10²¹ V/m² where it is small.", "The remaining notes are on the crystal's structure and ground state.", "The magnetic order is undecided, since the lowest states are too close to rank with confidence."]}, "run_times": {"this_property": ["Our DFT code, r²SCAN single point with electric field gradients, 2 runs (40 atoms, spin-polarised): 2.3 min (90 k-points) and 3.3 min (180 k-points) on 16 vCPUs (AMD EPYC).", "Our DFT code, r²SCAN single point (40 atoms, 160 k-points, spin-polarised): 5.0 min on 16 vCPUs (AMD EPYC).", "Together these used 2.8 vCPU-hours."]}}